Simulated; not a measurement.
{"formula": "Cr2UO6", "space_group": "P-31m", "property": "magnetocrystalline anisotropy and orbital moments", "method": {"name": "r²SCAN with spin–orbit coupling, in the projected form, self-consistently", "program": "dft", "known_error": "On insulators with first-row d³ or high-spin d⁵ ions in our tests, it missed the measured anisotropy by up to 0.35 meV per magnetic atom. On eight of those in the DFT code, second variation missed by up to 0.13 meV, which was half of that crystal's measured value, and gave the wrong sign for one with a tiny anisotropy. r²SCAN has no unique form for spins that can tilt. On 60 random magnets with small cells, in the DFT code but with older PAW data and coarser k-meshes, the spin–orbit part in its multicollinear form, which we trust less, differed from the projected form's by a median of 21%, and had the other sign for 6."}, "notes": ["The anisotropy is for 0 K, and includes the dipolar energy.", "The remaining notes are on the crystal's structure and ground state.", "The measured crystal that matches it was made under high pressure, and may be only metastable at normal pressure.", "In our tests on oxides, the gap in r²SCAN with a U missed measured ones by 0.5 eV on average, and was about as often too wide as too narrow.", "With spin–orbit coupling a gap in r²SCAN+U is usually too narrow, so it needn't be nearer the real one than the gap without.", "r²SCAN+U can choose the wrong magnetic order, or give one to a crystal that really has none."], "caution": "Some of these results are doubtful; see the notes after them.", "structure": {"cell": {"a": 4.991, "c": 4.651}, "sites": [["Cr", "2c", "1/3", "2/3", 0], ["U", "1b", 0, 0, 0.5], ["O", "6k", 0.3405, 0, 0.2343]], "relaxed_in": "r²SCAN+U (U = 1 eV on Cr and 1 eV on uranium)", "starting_structure": "a measured one from the Crystallography Open Database"}, "values": {"anisotropy_constant_MJ_per_m3": -0.51, "anisotropy_energy_meV_per_magnetic_atom": -0.16, "easy_plane_at_right_angles_to": "c", "direction_is_clear_of_the_known_error": false}, "ground_state": {"method": "r²SCAN+U", "program": "dft", "energy_above_hull_meV_per_atom": 0, "magnetic_order": "antiferromagnetic"}, "notes_on_the_results": {"notes": ["In the calculated order, spins are opposed in all of the Cr–Cr pairs at 2.88 Å. The real crystal's pattern can be another.", "The anisotropy is from self-consistent runs with spin–orbit coupling, which is too strong in a 5f shell for second variation. In r²SCAN, without the coupling, the spin moments within atomic spheres are Cr ±2.31 μB. This calculation leaves out the U, so its moments and gap differ from the ground state's. Without spin–orbit coupling, and on a rough k-mesh, the gap is about 1.0 eV. With the coupling, the narrowest in the self-consistent runs is 0.86 eV.", "The spins come out lying in the plane at right angles to c. Along c they cost 0.159 meV per magnetic atom more, so K = −0.51 MJ/m³. In our tests on insulators semilocal functionals have missed by as much as this K, so which direction is easiest is in some doubt.", "None of our tests against measurement had a 5f shell with so small a moment, or none.", "The dipolar part is summed over the spin density of the run without spin–orbit coupling. It leaves out each atom's field on itself, taking an atom to be all the points that lie nearest to it. With touching spheres as the atoms, it would be +0.027 meV per magnetic atom, in place of +0.025.", "In its projected form, r²SCAN sees the spin density only along the direction that is being tested, so a tilt of the spins away from that direction has no exchange field.", "The finest k-mesh has 196 points, with a smearing of 0.05 eV. The directions are compared by their free energies at that smearing. The PAW data and the cutoff, of 594 eV, are the defaults of the DFT code."]}, "run_times": {"this_property": ["r²SCAN single point (18 atoms, 48 k-points, spin-polarised): 14 s on 16 vCPUs (Intel Xeon).", "NumPy and SciPy, dipolar sum over the spin density: 14 s on 16 vCPUs (Intel Xeon).", "r²SCAN+SOC single point, 4 runs (18 atoms, non-collinear): from 40 s (48 k-points) to 2.9 min (196 k-points) on 16 vCPUs (Intel Xeon), summing to 5.9 min.", "Together these used 1.7 vCPU-hours."]}}